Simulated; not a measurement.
{"formula": "SnMoF5", "space_group": "C2/c", "property": "effective masses", "method": {"name": "r²SCAN+U without spin–orbit coupling or phonons, as the bare bands' conductivity masses, averaged over each edge's carriers at 300 K", "program": "The DFT code and BoltzTraP2 26.3.1"}, "notes": ["A carrier's mass is the harmonic mean over directions.", "The distance to the next band is the least at one k-point, among the states within 0.1 eV of the edge.", "Spin–orbit coupling on its heavy atoms can change the masses markedly.", "The moments are held in their order, which a real crystal may have lost at 300 K. Another order, even of nearly the same energy, can halve or double a heavy mass.", "These masses can depend strongly on the U, and with the same U two codes differed by a quarter in one of our tests. Real carriers in such a crystal may hop as small polarons, which are left out.", "Coordinates of k are in the reciprocal axes of the conventional cell.", "The remaining notes are on the crystal's structure and ground state.", "The gap in r²SCAN+U may be too narrow, but a U on Mo or W can also open a gap in a crystal that is really a metal.", "r²SCAN+U can choose the wrong magnetic order, or give one to a crystal that really has none."], "caution": "Some of these results are doubtful; see the notes after them.", "structure": {"cell": {"a": 7.388, "b": 7.553, "c": 7.712, "beta": 98.44}, "sites": [["Sn", "4e", 0, 0.5402, 0.25], ["Mo", "4a", 0, 0, 0], ["F", "4e", 0, 0.1028, 0.25], ["F", "8f", 0.0974, 0.2369, 0.6168], ["F", "8f", 0.2702, 0.0703, 0.0103]], "relaxed_in": "r²SCAN+U (U = 2.7 eV on Mo)", "starting_structure": "a calculated one from the Alexandria database"}, "values": {"electron_mass_mₑ": 0.87, "electron_masses_by_direction_mₑ": {"along c": 0.82, "normal to the bc plane": 0.89, "along b": 0.9}, "electron_density_of_states_mass_mₑ": 1.2, "effective_density_of_conduction_states_at_300_K_per_cm3": 3.1e+19, "conduction_bottom_at": "zone-boundary point k = (0.5, 0.5, 0)", "distance_to_the_next_conduction_band_of_its_spin_eV": 0.38, "hole_mass_mₑ": 4.1, "hole_masses_by_direction_mₑ": {"normal to the bc plane": 2.5, "along b": 5.5, "along c": 6.6}, "hole_density_of_states_mass_mₑ": 4.4, "effective_density_of_valence_states_at_300_K_per_cm3": 2.3e+20, "valence_top_at": "zone-boundary point k = (0.5, 0.5, 0)", "distance_to_the_next_valence_band_of_its_spin_eV": 0.19}, "ground_state": {"method": "r²SCAN+U", "program": "dft", "energy_above_hull_meV_per_atom": 23, "magnetic_order": "antiferromagnetic"}, "notes_on_the_results": {"notes": ["The valence band comes within 0.02 eV of its top at the zone-boundary point k = (0.5, 0.5, 0) too.", "HSE06 puts the conduction bottom at zone-boundary point k = (0, 1, 0), so the electrons' masses may differ from these.", "The remaining notes are on the crystal's structure and ground state.", "The crystal's relaxation moved far from the starting structure."], "on_the_method": {"known_error": "We have no test on magnets or on bands as narrow as its holes', whose masses depend strongly on the functional and the U, and whose real carriers often hop as small polarons."}}, "run_times": {"this_property": ["r²SCAN+U single point with band energies, 5 runs (14 atoms, 192 k-points, spin-polarised): from 26 s (bands at 272 k-points) to 40 s (bands at 320 k-points) on 16 vCPUs (AMD EPYC), summing to 2.8 min.", "BoltzTraP2, band interpolation and Boltzmann transport (14 atoms, 10 bands, 635 irreducible k-points): 10 s on 4 vCPUs (AMD EPYC).", "Together these used 45 vCPU-minutes."]}}